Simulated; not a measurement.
{"material": "amorphous Al₄₂B₂₉Ca₁₇Si₁₂ oxide", "family": "silicate glasses and oxynitrides", "design": {"base": "Al", "second": "B", "second_percent": 29, "third": "Si", "third_percent": 12, "fourth": "Ca", "fourth_percent": 17, "nitrogen": 0}, "nominal_atomic_percent": {"Al": 16.97, "B": 11.72, "Ca": 6.87, "O": 59.6, "Si": 4.85}, "method": "One cell of this glass, which learned potentials quenched from the melt and DFT then relaxed. One cell's values scatter about the glass's. Springs kept the hot anions from pairing. So fast a quench leaves more disorder than a real glass has, and the composition may really crystallise or unmix. VASP then calculated the cells in r²SCAN+rVV10 at one k-point, without spin. A cell counts as relaxed if no force is over 0.15 eV/Å. A learned potential proposes how the ions follow a strain or a field, and directions in which it slides are pinned. That can leave one cell's modulus a fifth too high. The moduli are Voigt's averages, an upper bound. Neighbours are counted within 1.32 times the cation's usual distance to its three nearest anions, and their means are over the cations. The mean bond length averages each kind of bond's median. The formation energy is from the elements' crystals and molecules, whose runs had their own cutoff and k-meshes, with no correction. The electrons' responses are plain r²SCAN's. The spectrum is of independent electrons on a finer mesh, with the empty bands raised by HSE06's shift. Tauc's line is fitted where α is 30,000 to 200,000 per cm, and no gap is given where it ends well below the cells' lowest transitions. The index is at 633 nm, from ε∞ in a finite field, with that spectrum's dispersion.", "check_against_measurements": {"summary": "Against measurements on dense films and bulk glasses of oxides and oxynitrides, this method's mean error, and its root-mean-square error in a change, were: density 1% low and 5% (45 cases); Young's modulus 18% low and 21% (29 cases); index 1% high and 3% (34 cases); dielectric constant κ 3% low and 37% (76 cases); Tauc gap 13% low and 23% (31 cases, and 1 with no value). Over amorphous materials of all sorts, they were 1% high and 2% for 50 bond lengths, and 1% high and 13% for 53 coordination numbers. No formation energy or thermal conductivity was compared.", "properties": {"density": {"bar": "met", "least_change_taken_as_resolved": "12%"}, "Young's modulus": {"bar": "missed, with an error in a change of 21% (23% among films), against a bar of 11% and 64% for predicting no change", "least_change_taken_as_resolved": "26%"}, "refractive index": {"bar": "missed, with an error in a change of 4.1% among films, against a bar of 3.5% and 19% for predicting no change", "least_change_taken_as_resolved": "7%"}, "dielectric constant κ": {"bar": "missed, with an error in a change of 37% (45% among films), against a bar of 15% and 90% for predicting no change", "least_change_taken_as_resolved": "45%"}, "Tauc gap": {"bar": "missed, with an error in a change of 23%, against a bar of 9% and 39% for predicting no change", "least_change_taken_as_resolved": "26%"}, "mean bond length": {"bar": "missed, with an error in a change of 2.7% among films, against a bar of 2% and 22% for predicting no change", "least_change_taken_as_resolved": "4%"}, "mean coordination number": {"bar": "missed, with an error in a change of 13% (15% among films), against a bar of 10% and 69% for predicting no change", "least_change_taken_as_resolved": "17%"}}}, "atoms_in_the_cell": {"Al": 18, "B": 12, "Ca": 7, "O": 62, "Si": 5}, "density_g_per_cm3": 2.776, "youngs_modulus_gpa": 89.967, "mean_coordination": 4.429, "mean_bond_length_angstrom": 1.863, "formation_energy_ev_per_atom": -3.045, "static_dielectric_constant": 7.854, "refractive_index": 1.626, "tauc_gap_ev": 6.395, "bulk_modulus_gpa": 76.272, "shear_modulus_gpa": 34.512, "electronic_dielectric_constant": 2.608, "hse06_gap_between_levels_at_gamma_ev": 5.815, "failures": [], "structure_from_the_learned_potential": {"cubic_cell_side_angstrom": 10.701, "positions_angstrom": {"Al": [[7.441, 9.72, 9.742], [0.636, 7.598, 1.433], [10.349, 3.312, 8.8], [9.709, 0.513, 8.051], [4.676, 4.788, 2.752], [9.639, 6.393, 10.067], [4.465, 4.167, 10.494], [6.613, 2.35, 4.915], [6.35, 6.877, 10.533], [4.771, 1.908, 2.242], [2.407, 0.815, 1.785], [1.942, 5.746, 7.445], [2.908, 3.158, 7.891], [8.177, 8.455, 1.835], [9.6, 2.662, 1.077], [7.695, 4.581, 9.89], [7.26, 2.438, 7.924], [3.06, 2.964, 4.417]], "B": [[3.472, 1.179, 6.55], [7.176, 6.158, 3.301], [10.599, 5.053, 2.251], [3.723, 6.757, 1.046], [0.808, 1.298, 10.097], [4.236, 10.028, 4.793], [8.27, 4.606, 4.929], [5.361, 8.563, 8.531], [3.941, 7.642, 6.748], [10.472, 10.366, 5.223], [0.748, 8.555, 9.398], [2.32, 6.345, 10.225]], "Ca": [[5.402, 9.275, 2.257], [4.157, 0.754, 9.809], [7.45, 10.202, 5.687], [2.051, 9.677, 7.422], [2.885, 6.506, 4.476], [5.651, 5.341, 7.099], [9.932, 7.453, 4.323]], "O": [[4.858, 7.508, 0.702], [8.029, 6.122, 0.126], [0.346, 5.436, 3.538], [1.168, 3.552, 8.0], [9.567, 4.698, 9.479], [7.205, 4.139, 8.216], [3.562, 0.063, 5.753], [9.808, 8.142, 2.155], [2.581, 7.388, 6.782], [0.45, 0.595, 8.993], [0.883, 5.65, 5.979], [0.99, 9.67, 5.096], [0.136, 8.627, 8.071], [3.514, 2.462, 6.118], [4.527, 3.559, 1.462], [1.382, 10.345, 2.502], [5.922, 7.36, 8.803], [1.39, 7.847, 3.168], [9.057, 2.143, 8.144], [9.635, 10.273, 4.151], [3.798, 3.003, 9.42], [7.283, 8.514, 0.3], [5.79, 9.745, 9.1], [7.169, 7.459, 2.889], [3.713, 6.212, 2.312], [5.208, 2.285, 3.907], [3.428, 4.817, 7.425], [6.663, 1.578, 6.53], [8.905, 8.328, 6.139], [1.329, 3.26, 4.795], [8.144, 0.416, 10.474], [8.54, 9.774, 8.273], [8.849, 7.083, 8.577], [10.144, 0.233, 6.384], [10.662, 7.934, 10.395], [3.06, 1.061, 7.83], [9.971, 3.893, 2.173], [6.267, 1.488, 1.334], [8.228, 5.811, 4.205], [7.119, 4.009, 5.302], [0.086, 5.89, 1.186], [7.845, 1.357, 4.166], [9.502, 4.129, 5.297], [4.081, 0.332, 1.491], [2.908, 2.027, 2.924], [4.34, 8.694, 7.606], [5.95, 5.063, 10.273], [3.788, 4.524, 4.223], [3.367, 9.226, 4.003], [9.506, 1.236, 2.022], [5.522, 9.957, 4.558], [2.303, 7.265, 0.612], [0.002, 2.422, 10.392], [1.925, 9.098, 9.53], [8.065, 3.044, 0.206], [1.899, 1.075, 0.138], [7.697, 9.996, 2.547], [1.54, 6.204, 9.151], [4.76, 7.045, 5.894], [3.447, 5.625, 10.564], [6.342, 1.814, 9.349], [6.333, 5.222, 2.904]], "Si": [[7.156, 1.667, 0.045], [1.756, 9.339, 3.65], [9.27, 8.304, 7.686], [0.359, 4.491, 4.942], [8.658, 0.469, 3.112]]}}, "structure_relaxed_by_dft": {"cubic_cell_side_angstrom": 10.665, "positions_angstrom": {"Al": [[7.415, 9.704, 9.707], [0.64, 7.614, 1.462], [10.314, 3.334, 8.752], [9.66, 0.527, 8.01], [4.661, 4.785, 2.732], [9.645, 6.377, 10.093], [4.446, 4.158, 10.453], [6.562, 2.318, 4.901], [6.343, 6.867, 10.491], [4.735, 1.894, 2.226], [2.387, 0.784, 1.759], [1.874, 5.67, 7.445], [2.913, 3.168, 7.856], [8.149, 8.411, 1.834], [9.573, 2.642, 1.041], [7.678, 4.588, 9.867], [7.229, 2.45, 7.896], [3.11, 2.915, 4.397]], "B": [[3.476, 1.181, 6.545], [7.16, 6.111, 3.265], [10.588, 5.031, 2.211], [3.716, 6.762, 1.044], [0.81, 1.294, 10.037], [4.245, 9.996, 4.788], [8.249, 4.552, 4.884], [5.329, 8.533, 8.507], [3.873, 7.605, 6.747], [10.429, 10.352, 5.192], [0.762, 8.568, 9.395], [2.294, 6.338, 10.211]], "Ca": [[5.372, 9.209, 2.272], [4.111, 0.714, 9.768], [7.443, 10.154, 5.677], [2.03, 9.654, 7.386], [2.866, 6.456, 4.487], [5.644, 5.36, 7.08], [9.937, 7.362, 4.36]], "O": [[4.848, 7.506, 0.669], [8.013, 6.113, 0.163], [0.399, 5.376, 3.5], [1.172, 3.632, 7.952], [9.542, 4.701, 9.462], [7.187, 4.149, 8.19], [3.584, 0.063, 5.757], [9.768, 8.088, 2.204], [2.513, 7.347, 6.763], [0.447, 0.591, 8.936], [0.849, 5.604, 5.943], [1.0, 9.678, 5.069], [0.141, 8.628, 8.07], [3.548, 2.472, 6.123], [4.488, 3.551, 1.457], [1.375, 10.237, 2.431], [5.926, 7.336, 8.753], [1.39, 7.792, 3.2], [9.03, 2.164, 8.105], [9.59, 10.24, 4.126], [3.776, 2.991, 9.388], [7.273, 8.492, 0.288], [5.764, 9.722, 9.066], [7.12, 7.418, 2.867], [3.739, 6.241, 2.324], [5.129, 2.237, 3.919], [3.421, 4.834, 7.407], [6.635, 1.561, 6.515], [8.896, 8.281, 6.128], [1.365, 3.192, 4.797], [8.121, 0.44, 10.424], [8.503, 9.75, 8.233], [8.851, 7.065, 8.594], [10.09, 0.252, 6.351], [10.633, 7.97, 10.402], [3.004, 1.071, 7.808], [9.955, 3.877, 2.119], [6.251, 1.506, 1.355], [8.217, 5.769, 4.17], [7.088, 3.975, 5.272], [0.09, 5.901, 1.159], [7.797, 1.354, 4.134], [9.479, 4.05, 5.224], [4.069, 0.318, 1.47], [2.871, 1.99, 2.902], [4.268, 8.642, 7.629], [5.928, 5.06, 10.244], [3.775, 4.501, 4.192], [3.369, 9.214, 3.982], [9.486, 1.226, 2.002], [5.532, 9.902, 4.558], [2.296, 7.272, 0.637], [0.013, 2.429, 10.324], [1.949, 9.103, 9.507], [8.036, 3.05, 0.201], [1.894, 1.074, 0.122], [7.656, 9.955, 2.519], [1.497, 6.198, 9.146], [4.714, 7.041, 5.883], [3.416, 5.609, 10.549], [6.301, 1.828, 9.316], [6.329, 5.16, 2.865]], "Si": [[7.116, 1.679, 0.049], [1.759, 9.297, 3.637], [9.249, 8.278, 7.682], [0.379, 4.417, 4.902], [8.616, 0.463, 3.083]]}}, "run_times": ["melt and quench on the learned potential PET-MAD-S 1.6 (with VASP's single points, to correct its pressure), 6 runs (99 to 104 atoms): 5,958 to 11,538 s each on 4 vCPUs (AMD EPYC, Intel Xeon).", "r²SCAN+rVV10 relaxation in VASP, 6 runs (99 to 104 atoms): 247 to 990 s each on 16 vCPUs (AMD EPYC, Intel Xeon).", "r²SCAN response to a field in VASP, 4 runs (99 to 104 atoms): 798 to 1,669 s each on 16 vCPUs (AMD EPYC).", "r²SCAN+rVV10 force constants in VASP, 4 runs (99 to 104 atoms): 513 to 739 s each on 16 vCPUs (AMD EPYC).", "r²SCAN+rVV10 elastic constants in VASP, 6 runs (99 to 104 atoms): 705 to 1,365 s each on 16 vCPUs (AMD EPYC).", "HSE06 levels in VASP, 4 runs (99 to 104 atoms): 156 to 180 s each on 16 vCPUs (AMD EPYC).", "r²SCAN optical spectrum in VASP, 4 runs (99 to 104 atoms): 411 to 1,553 s each on 16 vCPUs (AMD EPYC)."]}